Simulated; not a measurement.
{"formula": "ZnIn2S4", "space_group": "P6_3mc", "property": "relaxed structure and formation energy", "method": {"name": "r²SCAN+rVV10", "program": "dft", "known_error": "On layered crystals in our tests, it missed measured formation enthalpies by 0.08 eV per atom and volumes by 1.9% on average. Its competing phases and elements may have used any of our builds. Put on one zero, their energies agreed within 0.13 meV per atom in nine of ten, but about one magnetic run in fifty ended in another state."}, "notes": ["The hull is built from a list of measured and predicted phases of these elements, in the same method. Most of those were relaxed by a learned potential and then loosely by DFT, which in a few left the potential's cell as it was.", "A label such as In1 counts that element's sites, in the structure's order.", "The formation energy is relative to hcp Zn, fcc In and orthorhombic S₈.", "A real form can lie above another if it is made at high pressure or temperature. DFT can also misrank two forms, as r²SCAN puts rutile above anatase, and hcp Co above bcc."], "caution": "Some of these results are doubtful; see the notes after them.", "structure": {"cell": {"a": 3.875, "c": 24.458}, "sites": [["Zn", "2a", 0, 0, 0], ["In", "2b", "1/3", "2/3", 0.1562], ["In", "2b", "1/3", "2/3", 0.8187], ["S", "2a", 0, 0, 0.1051], ["S", "2a", 0, 0, 0.3619], ["S", "2b", "1/3", "2/3", 0.7189], ["S", "2b", "1/3", "2/3", 0.9791]], "relaxed_in": "r²SCAN+rVV10", "before_relaxation": {"source": "a measured one from the Crystallography Open Database", "space_group": "P6_3mc", "cell": {"a": 3.85, "c": 24.68}, "sites": [["Zn", "2a", 0, 0, 0], ["In", "2b", "1/3", "2/3", 0.156], ["In", "2b", "1/3", "2/3", 0.812], ["S", "2a", 0, 0, 0.1], ["S", "2a", 0, 0, 0.3435], ["S", "2b", "1/3", "2/3", 0.712], ["S", "2b", "1/3", "2/3", 0.968]]}}, "values": {"formation_energy_eV_per_atom": -0.76, "energy_above_hull_meV_per_atom": 79, "cohesive_energy_eV_per_atom": 3.51, "band_gap_eV": 0.54, "gap_is_direct": true, "least_direct_gap_eV": 0.54, "density_g_per_cm3": 4.42, "volume_Å3_per_atom": 22.72, "magnetic_order": "none", "dimensions_of_bonding": 2, "is_polar": true, "nearest_neighbours_Å": {"Zn–S": 2.29, "In–S": 2.44}, "neighbours": {"Zn": "4 S (3 at 2.29 and 1 at 2.57 Å) [ZnS₄ tetrahedron, uneven bonds, angles 103 to 115°]", "In1": "6 S (3 at 2.56 and 3 at 2.71 Å) [InS₆ octahedron, angles 85 to 98°]", "In2": "4 S (1 at 2.44 and 3 at 2.47 Å) [InS₄ tetrahedron, angles 103 to 115°]", "S1": "3 In at 2.56 Å and 1 Zn at 2.57 Å", "S2": "3 In at 2.47 Å", "S3": "4 In (1 at 2.44 and 3 at 2.71 Å)", "S4": "3 Zn at 2.29 Å"}, "shortest_distances_of_other_pairs_Å": {"Zn–Zn": 3.87, "In–In": 3.87}, "lowest_mixture_of_other_formulas": [{"formula": "In2S3", "space_group": "I4_1/amd", "share_of_atoms": 0.714, "formation_energy_eV_per_atom": -0.772, "structure_is_from": "the Materials Project"}, {"formula": "ZnS", "space_group": "F-43m", "share_of_atoms": 0.286, "formation_energy_eV_per_atom": -0.973, "structure_is_from": "the Materials Project"}], "energy_above_that_mixture_meV_per_atom": 70}, "measured": ["Measured at an unlisted temperature: a = 3.850 Å and c = 24.680 Å (Kristallografiya 17, 663, 1972; COD 1527302). The relaxed volume is 0.4% larger. In the measured cell, the relaxed fractional coordinates put every atom within 0.29 Å of its measured place. One In atom's 4 nearest S in the measured crystal lie at a mean of 2.38 Å, and in the relaxed one the same atoms lie at a mean of 2.47 Å. Either the calculation or the measurement may be at fault, since published coordinates are often much less sure than the cell.", "Measured: band gap 2.5 eV (hexagonal, powder, 300 K, UV-Vis diffuse reflectance).", "Measured: band gap 2.4 eV (hexagonal, powder, UV-vis diffuse reflectance).", "Measured: band gap 2.46 eV (powder, diffuse reflectance).", "Measured on ZnIn2S4 ((III)a layered polytype, R3m): density 4.42 g/cm³.", "Measured on ZnIn2S4 ((III)a layered polytype, R3m): density 4.38 g/cm³.", "Measured: optical gap 2.44 eV (hexagonal, powder, hydrothermal flower-like particles about 1 um across, approximate value, UV-vis diffuse reflectance).", "Measured: volume 22.63 Å³/atom (diffraction)."], "notes_on_the_results": {"notes": ["DFT reaches this structure both by itself and after a learned potential has taken the relaxation's first steps. No distortion of lower symmetry was looked for, except any that an order of spins or orbitals brings, so the crystal may be unstable against one.", "With a gap as narrow as this crystal's, r²SCAN+rVV10 can put the wrong valley lowest, as it does in Ge.", "The crystal's relaxation moved far from the starting structure.", "Through its 4 S, Zn shares corners with 6 Zn (Zn–S–Zn 115°) and 3 In. Through its 6 S, In1 shares edges with 6 In, and corners with 3 Zn and 3 In (In–S–In 124°). Through its 4 S, In2 shares corners with 9 In (In–S–In 103 to 124°).", "The strongest bonds, judged by their lengths, form layers, and the shortest contact between those is Zn–S at 3.38 Å.", "The crystal lies 79 meV per atom above another structure of this formula, one from the Materials Project in space group Fd-3m. That structure has a formation energy of −0.838 eV per atom and 21.3 Å³ per atom, and is listed with 14 atoms in its primitive cell. On its own mesh of k-points, that structure's gap is 1.9 eV in r²SCAN+rVV10. The Materials Project or the COD lists a sample in that space group.", "The relaxed crystal is itself among the listed phases, one from the Materials Project, and the Materials Project or the COD lists a sample in its space group.", "No moments survive from a start with parallel spins.", "The band gap is direct, at Γ.", "At its size, the gap in r²SCAN+rVV10 is typically 20 to 40% too narrow, by our tests, and can be under half the real one."]}, "run_times": {"relaxation_and_ground_state": ["r²SCAN+rVV10 single point, 4 runs (14 atoms): from 18 s (200 k-points) to 48 s (36 k-points, spin-polarised) on 4 vCPUs, summing to 1.9 min.", "r²SCAN+rVV10 relaxation, 4 runs (14 atoms): from 20 s (36 k-points, 6 steps) to 47 s (128 k-points, 8 steps) on 4 vCPUs (Intel Xeon), summing to 2.3 min.", "r²SCAN+rVV10 single point with band energies, 2 runs (14 atoms, 128 k-points): 11 s (bands at 3 k-points) and 2.0 min (bands at 66 k-points) on 4 vCPUs.", "Together these used 25 vCPU-minutes."]}}